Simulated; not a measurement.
{"formula": "Rb2TlBiBr6", "space_group": "P2_1/c", "property": "Bader charges", "method": {"name": "r²SCAN+rVV10, with Bader's analysis of the density", "program": "our DFT code", "known_error": "In our tests on over 100 crystals, our DFT code's and VASP's mean charges of an element differed by 0.01 e in the median, and by about 0.3 e at most, in perchlorates, where our DFT code's match a calculation with all the electrons."}, "notes": ["A Bader charge is not an oxidation state: in a salt it's usually smaller, and in an alloy it also counts how the atoms share the space.", "Our own script averages the atoms' charges, and gives any maximum of the density on a bond between two like atoms of a non-metal or metalloid to those atoms.", "The values leave out spin–orbit coupling.", "The remaining notes are on the crystal's structure and ground state.", "Without spin–orbit coupling, the gap in r²SCAN+rVV10 of a compound of Pb, Bi or Po can be far wider than the real one, as it is in PbTe and Bi₂Te₃.", "With spin–orbit coupling a gap in r²SCAN+rVV10 is usually too narrow, so it needn't be nearer the real one than the gap without."], "structure": {"cell": {"a": 7.603, "b": 8.627, "c": 13.452, "beta": 122.35}, "sites": [["Rb", "4e", 0.2058, 0.0969, 0.751], ["Tl", "2a", 0, 0, 0], ["Bi", "2d", 0.5, 0, 0.5], ["Br", "4e", 0.1343, 0.168, 0.4479], ["Br", "4e", 0.283, 0.7091, 0.4392], ["Br", "4e", 0.3879, 0.0395, 0.2624]], "relaxed_in": "r²SCAN+rVV10", "starting_structure": "a calculated one from the Alexandria database"}, "values": {"mean_charges_e": {"Rb": 0.86, "Tl": 0.68, "Bi": 1.52, "Br": -0.65}, "mean_basin_volumes_Å3": {"Rb": 29.4, "Tl": 31.7, "Bi": 21.9, "Br": 42.8}}, "ground_state": {"method": "r²SCAN+rVV10", "program": "our DFT code", "energy_above_hull_meV_per_atom": 18, "magnetic_order": "none"}, "run_times": {"this_property": ["Our DFT code, r²SCAN+rVV10 single point with Bader charges (20 atoms, 60 k-points): 11 s on 16 vCPUs (AMD EPYC)."]}}